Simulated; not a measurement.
{"formula": "LaSbTe", "space_group": "P4/nmm", "property": "optical response and colour of a metal", "method": {"name": "r²SCAN+rVV10", "program": "dft", "known_error": "In our tests on 21 metals, its reflectance near 633 nm missed the measured one by 4 percentage points in the median, but by 19 to 28 in copper, TiN and AuAl₂, and in an earlier test by 38 in VN."}, "notes": ["The spectrum is that of independent particles, without local fields or spin–orbit coupling. The free electrons' damping isn't calculated, but taken as 0.1 eV. The transitions between bands are smeared by 0.1 eV, and their lifetimes, which would smooth peaks and dips, are left out.", "A reflectance is a flat surface's at normal incidence, and the colour is that of its mirror reflection in daylight. They and ε are means over polarisations. The film is free-standing and has that mean ε, and the sunlight is AM1.5G. The sphere is far smaller than the wavelength, and a value for a range is a mean over photon energy. The dip is the lowest clear local minimum from 390 to 750 nm, and its place is only rough.", "r²SCAN+rVV10 misplaces the f levels of La, so the transitions from or to them are unreliable.", "The lowest plasmon is taken as the first energy at which ε₁ rises through zero with an ε₂ under 2, or under 5 if that zero is sharp. The strongest peak of energy loss can lie far higher. Over 8 eV ε₁ often grazes zero, so the plasmon can be many eV wide, and another zero could have counted. Its energy hasn't been tested against measurement."], "structure": {"origin_choice": 2, "cell": {"a": 4.397, "c": 9.638}, "sites": [["La", "2c", 0.25, 0.25, 0.2774], ["Sb", "2a", 0.75, 0.25, 0], ["Te", "2c", 0.25, 0.25, 0.6273]], "relaxed_in": "r²SCAN+rVV10", "starting_structure": "a calculated one from the Materials Project"}, "values": {"unscreened_plasma_energy_of_free_electrons_eV": 4.25, "least_unscreened_plasma_energy_over_polarisations_eV": 1.39, "polarisation_of_plasmon_and_onset": "across c", "lowest_plasmon_eV": 15.18, "interband_onset_eV": null, "reflectance_percent": {"450 nm": 37, "550 nm": 26, "633 nm": 29, "650 nm": 33}, "permittivity_at_633_nm": {"ε1": 3.8, "ε2": 4.2}, "dip_in_reflectance": {"wavelength_nm": 590, "reflectance_percent": 24}, "interband_ε2": {"0.5 eV": 6.0, "0.75 eV": 8.3, "1 eV": 14, "1.25 eV": 7.7, "1.5 eV": 5.1, "2 eV": 3.8, "3 eV": 10, "5 eV": 11}, "colour_CIELAB": {"L*": 59, "a*": 2, "b*": -13, "C*": 13}, "sunlight_absorbed_by_an_opaque_piece_percent": 52, "daylight_through_a_10_nm_film_percent": 58, "width_of_hyperbolic_range_eV": 0.67, "absorption_of_a_small_sphere_in_water_um2_per_um3": {"400 to 700 nm": 14, "700 to 1350 nm": 9.3}, "mean_interband_ε2_from_800_to_2500_nm": 8.9}, "ground_state": {"method": "r²SCAN+rVV10", "program": "dft", "energy_above_hull_meV_per_atom": 0, "magnetic_order": "none"}, "notes_on_the_results": {"notes": ["The free electrons' plasma energy is 4.25 eV (5.1 across c and 1.4 along c). The plasmon is given for light polarised across c, where the crystal conducts best. That polarisation's ε₁ first rises through zero at 1.96 eV, but with an ε₂ of 3.9 that is too damped to count as a plasmon. With such a loss a zero counts only if its width is under a fifth of its energy, and this one's is 0.49 eV. The lowest zero that is sharp, or has little loss, is the plasmon at 15.18 eV.", "Up to 8 eV, the mean ε₂ of the transitions between bands has local peaks of 15 at 1.0 eV and 13 at 3.4 eV. For light polarised across c, the ε₂ of the transitions between bands is already over 1 at 0.3 eV, the lowest energy that is looked at, so no onset is given. A clear window, in which it stays under 1 just above the plasmon, is looked for only where the plasmon lies under 5 eV.", "At 633 nm, depending on the polarisation, it reflects 28% across c and 32% along c, a contrast of 4 points.", "Between 0.5 and 5 eV, a small sphere of it in water absorbs with its most prominent peak at 1.78 eV, where its cross-section for each volume is 30 μm² per μm³ and ε is −2.9 + 4.4i for the polarisation that absorbs most. By 5 eV that cross-section has risen further, to 44. The sphere's plasmon needs ε₁ near −3.5 and a small ε₂.", "From 1.01 eV to 1.68 eV the crystal is hyperbolic: ε₁ is negative for one polarisation and positive for another, and in both larger in size than ε₂. The loss matters least at 1.32 eV, where ε is −15 + 8.7i across c and 12 + 4.5i along c. Its lower end is set by the negative ε₁, where ε is −23 + 23i across c. Its upper end is set by the negative ε₁, where ε is −4.7 + 4.7i across c. The next widest such range is from 0.58 to 0.86 eV."]}, "run_times": {"this_property": ["r²SCAN+rVV10 single point with independent-particle optics (6 atoms, 294 k-points, 75 empty bands): 35 min on 4 vCPUs (AMD EPYC)."]}}